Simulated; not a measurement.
{"formula": "Pt5TlAs", "space_group": "P4/mmm", "property": "electric field gradients and quadrupole couplings", "method": {"name": "r²SCAN", "program": "dft", "known_error": "In our tests on 74 crystals, 83 quadrupole couplings of various elements lay typically 10% from the measured ones, and within 25% four times in five, though small ones can be far off."}, "notes": ["The gradients are for atoms at rest. Vzz is the tensor's principal value of largest size. A coupling is the size of eQVzz/h, for the isotope's tabulated quadrupole moment Q (Stone, IAEA, INDC(NDS)-0833, 2021). A site's number counts its element's sites in the structure's order.", "Spin–orbit coupling is left out, which can move the gradients at and beside Pt and Tl. In our tests it moved some heavy elements' by next to nothing, and Bi's in Bi₂Se₃ by over half.", "We haven't compared a gradient at Tl with measurement, so the known error doesn't cover it."], "caution": "Some of these results are doubtful; see the notes after them.", "values": {"sites": {"Pt1": {"Vzz_1e21_V_per_m2": null}, "Pt2": {"Vzz_1e21_V_per_m2": null}, "Tl": {"Vzz_1e21_V_per_m2": 3.68, "asymmetry": 0.0}, "As": {"Vzz_1e21_V_per_m2": 2.2, "asymmetry": 0.0, "Vzz_axis": "along c", "isotope": "75As", "quadrupole_coupling_size_MHz": 16.5, "highest_NQR_line_MHz": 8.27}}}, "structure": {"cell": {"a": 4.035, "c": 7.202}, "sites": [["Pt", "1a", 0, 0, 0], ["Pt", "4i", 0, 0.5, 0.2912], ["Tl", "1c", 0.5, 0.5, 0], ["As", "1b", 0, 0, 0.5]], "relaxed_in": "r²SCAN", "starting_structure": "a calculated one from the Materials Project"}, "ground_state": {"method": "r²SCAN", "program": "dft", "energy_above_hull_meV_per_atom": 35, "magnetic_order": "none"}, "notes_on_the_results": {"notes": ["In 10²¹ V/m², Vzz comes out as −6.34 (asymmetry 0.00) at Pt1 and +7.35 (asymmetry 0.31) at Pt2. That isn't given as a value, since it's what is left of large parts that cancel, on which our codes have disagreed.", "By Löwdin's projections, As's p orbital along the axis of Vzz holds 1.16 electrons, and the two across it 1.18 each on average. These counts move charge from anions to cations, so they compare only between sites with like neighbours, and to about 0.03 electron. In our tests an imbalance of under 0.2 electron followed the gradient poorly.", "At Tl, a coarser mesh of k-points may change the gradient by up to a quarter, or by 0.04 × 10²¹ V/m² where it is small."]}, "run_times": {"this_property": ["r²SCAN single point with electric field gradients (7 atoms, 3,200 k-points): 14 s on 16 vCPUs (AMD EPYC).", "r²SCAN single point with electric field gradients (7 atoms, 1,536 k-points): 21 s on 4 vCPUs (AMD EPYC).", "r²SCAN single point (7 atoms, 720 k-points): 19 s on 4 vCPUs (AMD EPYC).", "Together these used 6.4 vCPU-minutes."]}}